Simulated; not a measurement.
{"fragment": "AlH(CH3)", "formula": "AlCH4", "covered_by": "F*, 12 in the cell, or 11.9 a nm²", "face": "RhAl(110)", "about": "Part of a network of reactions for the thermal atomic layer deposition of RhAl on itself. The slab was cut from the crystal at rev-vdW-DF2's lattice (a = 2.990 Å), and is 6.4 Å thick, with its lowest 50% of atoms held and Al and Rh outermost. In rev-vdW-DF2 it had the lowest surface energy of 8 endings of 5 low-index faces that aren't polar, each in its smallest cell, at chemical potentials midway between those of the film's equilibria with its two neighbouring solids. In rev-vdW-DF2's tests of this slab with Cl, CO and an adatom, a finer k-mesh than the energies' moved an energy of adsorption by up to 0.04 eV (2.3%), a wider cell (where the site was the same) by 0.009 eV (0.5%), and more held layers by 0.06 eV (3.7%), where the percentages are of those energies' mean size.", "method": "Plane-wave PAW DFT in our DFT code. rev-vdW-DF2 made the structures and vibrations, from starts that learned potentials proposed, and r²SCAN+rVV10, optB88-vdW and RPBE are single points on those structures. optB88-vdW is close kin to rev-vdW-DF2, so their agreement shows little. RPBE has no dispersion, so it binds large fragments too weakly, to the slab and to each other. A star marks what is adsorbed. Energies are electronic, with no zero-point energy unless they say so. PET-MAD ran with D3 dispersion. The slab is Al32Rh32, with its lowest 32 atoms held, in a cell of 1.01 nm² by 25 Å, with a dipole correction. Its k-mesh is 2×2 shifted for structures and 3×3 for energies, which are extrapolated from a Gaussian smearing of 0.2 eV. Each energy had a search for lower electronic states. rev-vdW-DF2's also tested for a magnet, and the other methods have spin only where it found one. In a bond or a structure the slab's atoms are marked (s) and the layer's (l), and z is from the slab's highest atom under the layer alone. Atoms count as bonded within 1.22 times the sum of their covalent radii plus 0.1 Å, and hollows of different stacking aren't told apart. Wavenumbers are with the slab held still, so by the reduced mass the stretch of a bond to one of its atoms is too low, by up to about half where that atom is much the lighter. The layer is held still too, so the stretch of a heavy atom's bond to one of its light atoms can be several times too low. The layer's copies are spectators, and whatever the equation names is added to them. Every structure has that same count, which stay whole on the slab but are arranged anew, and its energy is taken against the layer alone, as its own search arranged it, which needn't be the lowest way. What is added can squeeze the spectators into the rest of a small cell, which can cost more than on a wide face at this coverage. Only a metal atom that is added, bare or in a complex, may bond to spectators, and not if one of its ligands is their like. Any other bond to one counts as another species, and so as another step. Whether such a layer would form, or last at a process's temperature, isn't tested here.", "the_layer_alone_in_rev-vdW-DF2": {"copies_by_their_bonds": {"F to 2 Al": 6, "F to 1 Al and 1 Rh": 4, "F to 1 Al": 2}, "it_rebuilds_the_face": "It moves atoms of the slab by up to about 1.8 Å."}, "known_errors": ["Against 9 binding energies of H, O and small molecules on Ru, Rh and Ir, derived from measurements, the mean absolute error was 0.33 eV (29% of the mean size) in rev-vdW-DF2, 0.49 (43%) in r²SCAN+rVV10, 0.33 (29%) in optB88-vdW and 0.29 (25%) in RPBE. In rev-vdW-DF2, all of them were too strong. RPBE's error is mostly that of NH₃ and two alkanes, which it binds too weakly or not at all. In rev-vdW-DF2, 7 differences between them of over 0.2 eV (0.61 on average) were 25% off, and 100% had the right sign. So rev-vdW-DF2 missed our pass mark (0.2 eV and 25%, with differences under 50% off and 85% right in sign). Trends between faces are barely tested. No measured case had a halogen, a precursor or a large ligand, or was on Mo or a compound.", "In all 26 whole reactions that were checked against tabulated enthalpies (of metal halides, carbonyls and RuO₄), all four methods put the way from the gaseous precursor to the film too far uphill, by a mean 1.6 to 1.9 eV a molecule (47% to 57% of the mean size). Their spread doesn't show this error, and how it's shared among the steps is unknown.", "That check is of clean faces. Among spectators only two values were checked, water's binding among O on Ru and CO's barrier to burning among O on Rh (with 0.44 of a layer, against the measured 0.5), and the mean absolute error was 0.18 eV (20% of the mean size) in rev-vdW-DF2, 0.33 (37%) in r²SCAN+rVV10, 0.18 (21%) in optB88-vdW and 0.27 (30%) in RPBE. These are too few for a pass.", "A lower arrangement may exist. A fragment that is no step's reactant has seldom had such a start.", "Of 161 random states and tops on covered faces, a search twice as long from another seed found one lower by over 0.1 eV for 29 (18%), by 1.12 eV at most, and only a higher one for 25. It found one for 1 of the 2 that had none.", "In 14 random cases with no spin in the narrower cells, VASP's r²SCAN+rVV10 gave the saddles' heights over their two ends within 0.008 eV of this program's on average (1.0% of their mean size), and 0.04 eV at worst."], "search": "The learned potential PET-MAD relaxed 128 starts, and then 64 changes to the lowest. One more had DFT's state on the clean face, held while the spectators settled. Some were set aside, as it broke up (19 starts); one of the slab's atoms left its site (13 starts); a spectator rose out of contact with the slab (5 starts). Another learned potential relaxed the lowest again. DFT relaxed 6 of the proposed structures.", "reaction": "Al(solid) + CH4(g) → AlH(CH3)*", "its_energy_eV": {"covered": {"rev-vdW-DF2": -2.94, "r²SCAN+rVV10": -3.17, "optB88-vdW": -3.04, "RPBE": -2.34, "range": "0.83 eV, 29% of their mean size (0.23 eV without RPBE)", "signs": "agree"}, "clean": {"rev-vdW-DF2": -1.36, "r²SCAN+rVV10": -1.55, "optB88-vdW": -1.4, "RPBE": -0.94}}, "rise_from_the_clean_face_eV": {"rev-vdW-DF2": -1.58, "r²SCAN+rVV10": -1.62, "optB88-vdW": -1.64, "RPBE": -1.39, "range": "0.25 eV, 16% of their mean size (0.06 eV without RPBE)", "signs": "agree"}, "in_rev-vdW-DF2": {"bonded": "Al to 3 Al and 1 Rh; H to 1 Rh; Al to a spectator's F (×3)", "bonded_on_the_clean_face": "Al to 2 Al and 2 Rh; H to 1 Rh", "bonds_to_the_slab_Å": {"Al1–Rh(s)": [2.94], "Al1–Al(s)": [3.06, 3.16, 3.17], "H6–Rh(s)": [1.65]}, "own_bonds_Å": {"Al1–C2": 1.93, "C2–H3": 1.1, "C2–H4": 1.1, "C2–H5": 1.1, "Al1–H6": 1.89}, "bader_charge_e": 1.34, "bader_charges_e": {"Al1": 2.42, "C2": -0.72, "H3": 0.01, "H4": 0.01, "H5": 0.03, "H6": -0.41}, "work_function_eV": {"the_layer_alone": 6.58, "with_it": 6.02}, "wavenumbers_cm-1": "66 81 153 212 317 337 551 665 671 707 851 1196 1401 1407 1737 2943 3008 3038", "to_the_nearest_spectators_Å": ["Al1–F(l) 1.80", "Al1–F(l) 1.90", "Al1–F(l) 1.93"], "structure_Å": "Al1 0.00 0.00 1.13; C2 -0.26 -0.59 2.95; H3 0.59 -0.34 3.60; H4 -1.18 -0.16 3.37; H5 -0.39 -1.69 2.97; H6 0.52 -1.35 -0.08; Al(s) -2.00 -0.77 -1.21; Al(s) -0.14 1.69 -1.42; Al(s) 2.83 -0.20 -0.28; Rh(s) 0.56 -0.79 -1.64; F(l) -0.16 1.66 0.45; F(l) -1.78 -0.23 0.52; F(l) 1.92 0.23 1.18"}, "notes": ["AlH(CH3)* is bound differently on the clean face (Al to 2 Al and 2 Rh; H to 1 Rh), so the two faces' values are of unlike states."], "doubts": ["Some of these results are doubtful; see the notes after them."], "notes_on_the_results": {"doubts": ["AlH(CH3)*, with the layer, moves an atom of the slab by about 1.72 Å, so it doesn't simply lie on the face as that was cut.", "In rev-vdW-DF2 1 of 6 starts of AlH(CH3)* didn't stay as they were. The lowest of those moved an atom of the surface by 2.4 Å, 0.49 eV below the given state, which may be short-lived.", "AlH(CH3)* on the clean face is 0.62 eV higher in rev-vdW-DF2 in the lowest pose found with no bond past the usual limit."]}, "run_times": ["a search for a fragment's layers with the learned potential PET-MAD (84 atoms): 1,673 s on 16 vCPUs (AMD EPYC).", "anneals by molecular dynamics, and relaxations with a learned potential, and not DFT (76 atoms): 103 s on one shared H100.", "relaxations with a learned potential, and not DFT, 2 runs (76 to 82 atoms): 1 s each on one shared H100.", "rev-vdW-DF2 relaxation of a slab in our DFT code, 11 runs (76 to 82 atoms): 71 to 394 s each on 16 vCPUs (AMD EPYC, Intel Xeon).", "rev-vdW-DF2 single point on a slab in our DFT code, with a search for lower electronic states, 4 runs (76 to 82 atoms): 27 to 624 s each on 16 vCPUs (AMD EPYC, Intel Xeon).", "a search for a fragment's poses with the learned potential PET-MAD (70 atoms): 108 s on 16 vCPUs (AMD EPYC).", "a search for a fragment's poses among spectators with the learned potential PET-MAD (82 atoms): 651 s on 16 vCPUs (AMD EPYC).", "a search for spectators' places around a held fragment with the learned potential PET-MAD (82 atoms): 212 s on 16 vCPUs (AMD EPYC).", "r²SCAN+rVV10 single point on a slab in our DFT code, with a search for lower electronic states, 2 runs (76 to 82 atoms): 99 to 177 s each on 16 vCPUs (AMD EPYC, Intel Xeon).", "optB88-vdW single point on a slab in our DFT code, with a search for lower electronic states, 2 runs (76 to 82 atoms): 36 to 38 s each on 16 vCPUs (AMD EPYC).", "RPBE single point on a slab in our DFT code, with a search for lower electronic states, 2 runs (76 to 82 atoms): 49 to 71 s each on 16 vCPUs (Intel Xeon).", "rev-vdW-DF2 force constants of an adsorbate by finite differences in our DFT code (82 atoms): 700 s on 16 vCPUs (Intel Xeon)."]}